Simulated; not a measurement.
{"formula": "Li2InPaBr8", "space_group": "P2/m", "property": "spin–orbit splittings at the band edges", "method": {"name": "r²SCAN with spin–orbit coupling", "program": "dft", "known_error": "In our tests on 11 semiconductors with no atom heavier than tellurium, r²SCAN's split-off energies were typically 5% under the measured ones (in Carrier and Wei, arXiv:cond-mat/0403409), while its gaps are usually too narrow, and its spin splittings have had only one test against measurement (Sakano et al., arXiv:1205.3005)."}, "notes": ["The bands, and so the gap, were made self-consistent with spin–orbit coupling, with no atom moved.", "The crystal has an inversion, which with time reversal keeps every level twofold, so no band's spins are split.", "Coordinates of k are in the reciprocal axes of the conventional cell.", "The remaining notes are on the crystal's structure and ground state.", "Few compounds of Pa have been made, so a missing competing phase is likelier than usual.", "Where empty 5f levels set the gap, that in r²SCAN+rVV10 can be far narrower than a hybrid functional's, and we haven't tested it against measurement.", "With spin–orbit coupling a gap in r²SCAN+rVV10 is usually too narrow, so it needn't be nearer the real one than the gap without."], "values": {"r²SCAN_gap_without_the_coupling_eV": 0.48, "r²SCAN_gap_with_the_coupling_eV": 0.33, "valence_top_at": "zone-boundary point k = (0, 0.5, 0.5)", "conduction_bottom_at": "Γ", "valence_spin_splitting_meV": 0, "valence_spin_splitting_coefficient_α_eV_Å": 0, "conduction_spin_splitting_meV": 0, "conduction_spin_splitting_coefficient_α_eV_Å": 0}, "structure": {"cell": {"a": 6.428, "b": 9.269, "c": 6.617, "beta": 97.13}, "sites": [["Li", "2i", 0, 0.1712, 0], ["In", "1g", 0.5, 0, 0.5], ["Pa", "1h", 0.5, 0.5, 0.5], ["Br", "2m", 0.2106, 0, 0.8319], ["Br", "2n", 0.2565, 0.5, 0.8003], ["Br", "4o", 0.2568, 0.2854, 0.3123]], "relaxed_in": "r²SCAN+rVV10", "starting_structure": "a calculated one from the Alexandria database"}, "ground_state": {"method": "r²SCAN+rVV10", "program": "dft", "energy_above_hull_meV_per_atom": 100, "magnetic_order": "none"}, "notes_on_the_results": {"notes": ["Without the coupling, the conduction edge at the zone-boundary point k = (0.5, 0, −0.5) has three levels within 252 meV. With it, the second pair of levels there lies 290 meV higher than the first, and the third 407 meV higher. The closest fit to one threefold level has a split-off energy of 264 meV. That doesn't count as a value, since they may be unrelated f levels of Pa.", "Without the coupling, the valence edge isn't a threefold level that lies clear of the other bands, so it gets no split-off energy."]}, "run_times": {"this_property": ["r²SCAN single point, 2 runs (12 atoms): 5 s (24 k-points) and 11 s (100 k-points) on 4 vCPUs (AMD EPYC).", "r²SCAN single point with band energies, 2 runs (12 atoms, 60 k-points): 5 s (bands at 40 k-points) and 6 s (bands at 116 k-points) on 16 vCPUs (AMD EPYC).", "r²SCAN+SOC single point with band energies (12 atoms, 40 k-points, with a search for the band edges over many further k-points): 11 s on 16 vCPUs (AMD EPYC).", "Together these used 6.9 vCPU-minutes."]}}